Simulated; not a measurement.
{"formula": "MgNiAs", "space_group": "P4/nmm", "property": "orbital make-up of the electronic states", "method": {"name": "r²SCAN, with Löwdin's projections of the states", "program": "our DFT code", "known_error": "In our tests on 61 crystals, our DFT code and VASP agreed within 0.05 eV on a centre and 1 point on a share nine times in ten, but another choice of orbitals often changes a share by 10 to 60% of itself, and typically moves a centre by 0.1 eV, or by 0.3 for an early metal's d and 0.7 for a metal's p."}, "notes": ["Our DFT code projects the states on free atoms' orbitals, made orthogonal by Löwdin's method, and our own script averages over energy, so counts and shares are approximate.", "A shell's centre is the mean energy of the middle 80% of its filled states, over all its element's atoms, and its marks are the means around their 10% and 90% points. Its count includes its share of the bonds, so a formally empty shell has one too.", "Energies are from the Fermi level, and states are counted down to −12 eV, or −17 for As 4s and As 4p. A shell may have gaps between its marks, so its centre is a mean and needn't be a level. Weight in a distant band can pull a mark far out, and the centre too.", "Densities of states are of both spins, and are converged to about 5%, except beside narrow peaks and in dips. Those at the Fermi level are averaged over about 0.1 eV, so beside a steep edge they take in its tail.", "The rest of the states lies in shells that aren't named, such as most elements' outer s, or in no orbital, as between the atoms. Most metals' empty p shells aren't projected on, so their neighbours' counts and shares take in part of that weight."], "caution": "The crystal's structure or ground state is in some doubt; see the notes after the results.", "structure": {"origin_choice": 2, "cell": {"a": 3.931, "c": 5.979}, "sites": [["Mg", "2c", 0.25, 0.25, 0.3132], ["Ni", "2a", 0.75, 0.25, 0], ["As", "2c", 0.25, 0.25, 0.7631]], "relaxed_in": "r²SCAN", "starting_structure": "a calculated one from the Open Quantum Materials Database"}, "values": {"filled_shells": {"Ni 3d": {"electrons_per_atom": 9.0, "centre_eV": -1.95, "lower_mark_eV": -3.9, "upper_mark_eV": -0.5}, "As 4s": {"electrons_per_atom": 1.7, "centre_eV": -12.01, "lower_mark_eV": -12.9, "upper_mark_eV": -7.9}, "As 4p": {"electrons_per_atom": 4.4, "centre_eV": -4.22, "lower_mark_eV": -6.4, "upper_mark_eV": -1.1}}, "states_at_the_fermi_level_per_eV_per_atom": 0.51, "mean_states_per_eV_per_atom_in_ranges_from_the_fermi_level": {"−1.5 to 0 eV": 0.79, "−0.3 to 0 eV": 0.67, "0 to 0.3 eV": 0.41, "0 to 1.5 eV": 0.22}, "shares_at_the_fermi_level_percent": {"Ni 3d": 57, "As 4p": 32, "As 4s": 1, "the rest": 9}, "states_at_the_fermi_level_per_eV_per_atom_of_its_element": {"Ni 3d": 0.88, "As 4s": 0.023, "As 4p": 0.49}}, "ground_state": {"method": "r²SCAN", "program": "our DFT code", "energy_above_hull_meV_per_atom": 10, "magnetic_order": "none"}, "notes_on_the_results": {"notes": ["Within 1.5 eV of the Fermi level the density of states, per eV and atom and averaged over about 0.1 eV, is highest (1.49) at the lower end of that range. Within 1.5 eV of the Fermi level it is lowest (0.005) at the upper end of that range.", "The remaining notes are on the crystal's structure and ground state.", "Learned potentials relaxed some other structures of this formula and put them higher, and DFT didn't calculate them, so one may still be lower."]}, "run_times": {"this_property": ["Our DFT code, r²SCAN single point with density of states (6 atoms, 486 k-points, 3,179-point k-mesh for the density of states): 27 s on 4 vCPUs (AMD EPYC)."]}}